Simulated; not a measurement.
{"formula": "LaMgPdGa2", "space_group": "Imm2", "property": "plasma frequency and Fermi velocity", "method": {"name": "r²SCAN", "program": "The DFT code and BoltzTraP2 26.3.1", "known_error": "In our tests on 28 metals, its plasma frequencies missed the measured ones by 13% in the median and were mostly too high, most of all in the magnets Fe and FeSn, at 1.7 and 2.6 times the measured."}, "notes": ["BoltzTraP2 interpolated the bands from 322 irreducible k-points. The sums over the Fermi surface are at 300 K, without spin–orbit coupling. The plasma frequency is Drude's, unscreened. All electrons are taken to have one mean free path λ, which isn't calculated. Correlations that make electrons heavier are left out."], "values": {"plasma_frequency_eV": 4.4, "rms_fermi_velocity_1e5_m_per_s": 5.92, "resistivity_times_mean_free_path_1e-16_ohm_m2": 15.6, "lowest_plasma_frequency_eV": 4.3, "highest_plasma_frequency_eV": 4.47, "resistivity_times_mean_free_path_along_best_axis_1e-16_ohm_m2": 14.8, "resistivity_times_mean_free_path_along_worst_axis_1e-16_ohm_m2": 17.0}, "structure": {"cell": {"a": 4.26, "b": 4.376, "c": 11.206}, "sites": [["La", "2a", 0, 0, 0], ["Mg", "2b", 0, 0.5, 0.2542], ["Pd", "2a", 0, 0, 0.6216], ["Ga", "2a", 0, 0, 0.3977], ["Ga", "2b", 0, 0.5, 0.7512]], "relaxed_in": "r²SCAN", "starting_structure": "a calculated one from the Alexandria database"}, "ground_state": {"method": "r²SCAN", "program": "dft", "energy_above_hull_meV_per_atom": 75, "magnetic_order": "none"}, "notes_on_the_results": {"notes": ["The plasma frequency is 4.47 eV along c, 4.43 along b and 4.30 along a, with a root mean square of 4.40. On their own k-mesh, these sums have 0.44 states per eV and atom at the Fermi level.", "The resistivity times λ is 14.8 × 10⁻¹⁶ Ω m² along a, 15.2 along b and 17.0 along c, with a harmonic mean of 15.6."]}, "run_times": {"this_property": ["r²SCAN single point with band energies, 3 runs (5 atoms, 480 k-points): from 15 s (bands at 152 k-points) to 37 s (bands at 320 k-points) on 4 vCPUs (AMD EPYC), summing to 71 s.", "BoltzTraP2, band interpolation and Boltzmann transport, 2 runs (5 atoms, 4 bands): 5 s (152 irreducible k-points) and 5 s (322 irreducible k-points) on 4 vCPUs (AMD EPYC).", "Together these used 5.4 vCPU-minutes."]}}